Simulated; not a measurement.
{"formula": "Cs2TaSeCl5", "space_group": "I4mm", "property": "spin–orbit splittings at the band edges", "method": {"name": "r²SCAN with spin–orbit coupling", "program": "dft", "known_error": "In our tests on 11 semiconductors with no atom heavier than tellurium, r²SCAN's split-off energies were typically 5% under the measured ones (in Carrier and Wei, arXiv:cond-mat/0403409), while its gaps are usually too narrow, and its spin splittings have had only one test against measurement (Sakano et al., arXiv:1205.3005)."}, "notes": ["The bands, and so the gap, were made self-consistent with spin–orbit coupling, with no atom moved.", "Coordinates of k are in the reciprocal axes of the conventional cell.", "The remaining notes are on the crystal's structure and ground state.", "The gap of a halide in r²SCAN+rVV10 is typically 25 to 35% too narrow, by our tests.", "With spin–orbit coupling a gap in r²SCAN+rVV10 is usually too narrow, so it needn't be nearer the real one than the gap without."], "structure": {"cell": {"a": 7.261, "c": 10.392}, "sites": [["Cs", "4b", 0, 0.5, 0], ["Ta", "2a", 0, 0, 0.2283], ["Se", "2a", 0, 0, 0.0035], ["Cl", "2a", 0, 0, 0.4763], ["Cl", "8c", 0.2331, 0.2331, 0.2518]], "relaxed_in": "r²SCAN+rVV10", "starting_structure": "a guess, made by putting other elements into another crystal's structure, and relaxing or resizing it with learned potentials"}, "values": {"r²SCAN_gap_without_the_coupling_eV": 2.17, "r²SCAN_gap_with_the_coupling_eV": 2.06, "valence_top_at": "Γ", "conduction_bottom_at": "zone-boundary point k = (0, 0, 1)", "valence_spin_splitting_meV": 0, "valence_spin_splitting_coefficient_α_eV_Å": "under 0.05", "conduction_spin_splitting_meV": 0, "conduction_spin_splitting_coefficient_α_eV_Å": "under 0.05"}, "ground_state": {"method": "r²SCAN+rVV10", "program": "dft", "energy_above_hull_meV_per_atom": 0, "magnetic_order": "none"}, "notes_on_the_results": {"notes": ["Without the coupling, neither edge is a threefold level that lies clear of the other bands, so no split-off energy is given.", "Spins at the valence edge: the band's two branches lie within 1 meV of each other. Near Γ they have no splitting that is linear in k, or one with a coefficient under 0.05 eV Å. The fit gives about 0.007, which is too small to be resolved here.", "Spins at the conduction edge: the band's two branches lie within 1 meV of each other. Near the zone-boundary point k = (0, 0, 1) they have no splitting that is linear in k, or one with a coefficient under 0.05 eV Å. The fit gives about 0.018, which is too small to be resolved here."]}, "run_times": {"this_property": ["r²SCAN single point, 2 runs (9 atoms): 10 s (75 k-points) and 15 s (5×5×5 k-mesh) on 4 vCPUs (Intel Xeon).", "r²SCAN single point with band energies, 2 runs (9 atoms, 75 k-points): 14 s (bands at 11 k-points) and 18 s (bands at 43 k-points) on 4 vCPUs (Intel Xeon).", "r²SCAN+SOC single point with band energies (9 atoms, 75 k-points, with a search for the band edges over many further k-points): 44 s on 16 vCPUs (Intel Xeon).", "Together these used 16 vCPU-minutes."]}}